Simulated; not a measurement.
{"formula": "AgMgAsO4", "space_group": "I-4", "property": "point defect", "of": {"defect": "Ag on Mg's site"}, "method": {"name": "DD-RSH-CAM supercell at one k-point, with the atoms held where r²SCAN left them after a search in PBEsol, and corrected for its size", "program": "VASP 6.6.1, with our DFT code for the band gap and the permittivities, and pydefect 0.10.1 for the correction"}, "notes": ["Charges from +1 to −3 were calculated, in a supercell of 56 atoms whose images lie 10.5 Å apart. There, at one mean-value k-point, away from Γ, VASP relaxed 15 defect structures with PBEsol, and then, with r²SCAN, the best at each charge that the defect held. A relaxation stops, often at its first step in the second functional, once it is predicted to gain under 4 meV more in the first or 8 meV in the second, and that gain is counted. One that runs out of steps may have up to 50 meV left. The size correction (after Kumagai and Oba) uses a static permittivity of 5.5 to 7.8 by axis.", "VASP then ran DD-RSH-CAM on three of the defect's structures and on the perfect cell, with the atoms held. Those are the states that were stable in r²SCAN or might become so, with any other spin that lay lowest in PBEsol but that neither of the two could hold, and the hybrid hasn't tested any other charge. The valence-band top is the perfect cell's highest level, moved by r²SCAN's step from its k-point to the true top, and the gap of 6.2 eV is DD-RSH-CAM's by our DFT code. DD-RSH-CAM's share of exact exchange falls from 100% at short range to 35% at long range, which is the inverse of the crystal's electronic permittivity, and is half way between at 0.4 Å.", "Only the nearest neighbours are listed, so longer bonds may be left out.", "In our tests on nine oxides of Zn, Cd or main-group metals, DD-RSH-CAM's gap was always wider than the measured one, by 0.7 eV on average. So this gap may be too wide, and levels may lie nearer one edge or both than is given.", "The remaining notes are on the crystal's structure and ground state.", "r²SCAN puts Cu's and Ag's filled d levels too high, so such a compound's gap is typically 0.8 to 1.5 eV too narrow, and can close."], "values": {"host_band_gap_eV": 6.16, "stable_charges": [0, -1], "further_charges_may_be_stable": true, "transition_levels": [{"charges": "0/-1", "above_valence_band_eV": 3.13, "below_conduction_band_eV": 3.04}]}, "structure": {"cell": {"a": 5.25, "c": 7.857}, "sites": [["Ag", "2a", 0, 0, 0], ["Mg", "2b", 0, 0, 0.5], ["As", "2c", 0, 0.5, 0.25], ["O", "8g", 0.1494, 0.2806, 0.3713]], "relaxed_in": "r²SCAN", "starting_structure": "a calculated one from the Alexandria database"}, "ground_state": {"method": "r²SCAN", "program": "our DFT code", "energy_above_hull_meV_per_atom": 55, "magnetic_order": "none"}, "notes_on_the_results": {"notes": ["As the Fermi level rises through the gap, the defect's charge goes from 0 to −1. (0/−1) lies 3.13 eV above the valence-band top and 3.04 eV below the conduction-band bottom. No positive state was found to be stable in the gap (but no starting structure put a second hole into the first one's distortion).", "Counting from the valence-band top, the study from r²SCAN's energies, in HSE06's gap of 3.5 eV, has (0/−1) at 2.25 eV. That puts (0/−1) 1.27 eV below HSE06's conduction-band bottom. That study's energy at a charge of 0 isn't plain r²SCAN's, whose self-interaction tends to spread a carrier. The trapped hole's energy is taken from its orbital, as calculated in the same structure without that carrier.", "At a charge of −1, it has 4 O at 2.19 to 2.38 Å, where Mg had 4 O at 1.95 Å, and lies 0.5 Å off the site. At a charge of 0, with one unpaired electron and 63% of the atoms' spin on one Ag, it has 4 O at 2.14 to 2.17 Å, where Mg had 4 O at 1.95 Å.", "With self-interaction taken out, the study in r²SCAN traps a hole 2.25 eV from the valence-band top, at a charge of 0. Methods can differ by half an eV or more on such a carrier, even on one structure.", "Where Ag has a partly filled d or f shell, its levels are less sure, since its structures and spins come from semilocal functionals, and a hybrid too can misplace such a shell. At a charge of +1, r²SCAN's own state would be stable. It is left out, since this method can't put a further hole's energy on the same footing as the trapped first one's, so the defect may well turn positive."], "on_the_method": {"known_error": "This sort of defect wasn't checked systematically, but donors' levels deeper than 0.1 eV were 0.4 eV from measured ones on average, and anion vacancies' 0.2 eV."}}, "run_times": {"this_property": ["Our DFT code, r²SCAN DFPT permittivity and Born charges with their ground state (7 atoms, 5×5×5 k-mesh, further k-points of its own for the field's response): 24 s on 4 vCPUs (AMD EPYC).", "Our DFT code, RPA@r²SCAN dielectric matrix at one q-point with its ground state (7 atoms, 9 k-points, 972 empty bands, 150 eV screening cutoff): 10 s on 16 vCPUs (AMD EPYC).", "Our DFT code, DD-RSH-CAM single point (7 atoms, 5×5×5 k-mesh): 41 s on 16 vCPUs (Intel Xeon).", "Our DFT code, DD-RSH-CAM's screened stand-in single point with band energies (7 atoms, 5×5×5 k-mesh, bands at 1 k-point): 55 s on 16 vCPUs (Intel Xeon).", "Our DFT code, r²SCAN single point (7 atoms, 72 k-points): 6 s on 4 vCPUs (AMD EPYC).", "Our DFT code, HSE06 single point with band energies (7 atoms, 5×5×5 k-mesh, bands at 1 k-point): 24 s on 16 vCPUs (AMD EPYC).", "Our DFT code, r²SCAN single point with band energies (7 atoms, 6×6×6 k-mesh, bands at 4 k-points): 8 s on 4 vCPUs (AMD EPYC).", "Our DFT code, r²SCAN DFPT Γ-point phonons, permittivity and Born charges with their ground state (7 atoms, 5×5×5 k-mesh, further k-points of its own for the field's response): 15 s on 16 vCPUs (AMD EPYC).", "pydefect, finite-size charge corrections, 27 runs: 2 s each on 4 vCPUs, summing to 54 s.", "Its runs, timed or not, include those on the perfect crystal, and the semilocal search for the defect's structures."]}}